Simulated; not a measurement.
{"formula": "TaVO4", "space_group": "P2/c", "property": "lattice thermal conductivity", "of": {"temperature_K": 300}, "method": {"name": "the phonons' Boltzmann equation with three-phonon, four-phonon and isotope scattering but none by spins, and wave-like tunnelling between branches, on forces from r²SCAN+U", "program": "The DFT code, phono3py 4.13 and FourPhonon 1.3, with our own scripts for the force constants", "known_error": "In our test of r²SCAN near 300 K on 44 crystals that are bonded in three dimensions, it lay typically 13% above single crystals' measured values and 50% above polycrystals', and one in ten was off by a factor of 2. None of those was a metal or a magnet, or held hydrogen."}, "notes": ["Ta and V are ordered here on sites with like surroundings, over which a real sample may mix them at random. The conductivity is the ordered model's. Scattering by disorder is left out, so the disordered alloy's may be several times lower, above all where it mixes unlike masses.", "The conductivity is a mean over directions, for the perfect lattice as it is at 0 K, whether or not that survives to this temperature.", "The force constants were fitted to the forces in 58 randomly displaced supercells, with Born charges found by perturbation theory with PBEsol+U, on the crystal as relaxed in that, with a U of 2.4 eV on V.", "The forces are those of the antiferromagnetic state that was calculated, at 0 K. Heat that the spins carry is left out, and so is their scattering of phonons. That scattering would lower the lattice's part, above all where the spins are disordered. In our test at 300 K, MnF₂, MnO and MnTe, and NiO and Fe₂O₃ with a U, came out at 0.7 to 1.4 times their measured conductivities, but Cr₂O₃ at 3.4 times.", "The strongest bonds set the cubic forces' share, which says little of a loosely held atom.", "The carriers' medians are weighted by the heat that each mode carries, and that of the free path needn't be the product of the other two. These medians follow whichever modes still carry the heat, so more scattering can raise them.", "Branches are counted from the lowest at each wavevector.", "The phonons' mesh has 729 wavevectors, and a listed mode's share of the heat is that of all its equivalent wavevectors together. The modes nearest Γ also stand for the longer waves that the mesh misses, so their shares, and those of the lowest frequencies, depend on the mesh.", "Tunnelling between branches is in the conductivity, and is left out of the shares of the heat and of the medians.", "The heat capacity and the diffusivity too are the vibrations' alone.", "Wavevectors q are in the reciprocal axes of the conventional cell.", "The values leave out spin–orbit coupling.", "The remaining notes are on the crystal's structure and ground state.", "In our tests on oxides, the gap in r²SCAN with a U missed measured ones by 0.5 eV on average, and was about as often too wide as too narrow.", "r²SCAN+U can choose the wrong magnetic order, or give one to a crystal that really has none."], "values": {"conductivity_W_per_m_K": 12, "conductivity_by_axis_W_per_m_K": {"a": 12, "b": 9.4, "c": 15}, "isotopically_pure_conductivity_W_per_m_K": 12, "conductivity_in_100_nm_grains_W_per_m_K": 7.2, "conductivity_by_axis_within_one_100_nm_grain_W_per_m_K": {"a": 7.1, "b": 5.5, "c": 9.0}, "frequency_below_which_heat_is_carried_in_100_nm_grains_cm-1": {"50%": 99, "90%": 312}, "percent_of_heat_by_the_lowest_three_branches_in_100_nm_grains": 59, "lattice_thermal_diffusivity_mm2_per_s": 4.4, "isochoric_heat_capacity_MJ_per_m3_K": 2.82, "heat_carriers": {"median_free_path_nm": 68, "median_speed_km_per_s": 3.0, "median_lifetime_ps": 18, "percent_of_heat_capacity_that_carries_half_the_heat": 0.84}, "frequency_below_which_heat_is_carried_cm-1": {"50%": 69, "90%": 245}, "percent_of_heat_by_frequency_cm-1": {"0 to 50": 34, "50 to 100": 35, "100 to 150": 11, "150 to 200": 6, "200 to 250": 5, "250 to 300": 3, "300 to 350": 2, "over 350": 4}, "percent_of_heat_by_branch": {"1": 27, "2": 24, "3": 24, "4": 4, "5": 3, "6": 3, "7 to 36": 15}, "modes_that_carry_the_most_heat": [{"branch": 3, "at": "q = (0, 0, 1/9)", "equivalent_wavevectors": 2, "frequency_cm-1": 50, "speed_km_per_s": 6.6, "lifetime_ps": 62, "percent_of_heat": 3.6}, {"branch": 3, "at": "q = (1/9, 0, 0)", "equivalent_wavevectors": 2, "frequency_cm-1": 49, "speed_km_per_s": 6.1, "lifetime_ps": 57, "percent_of_heat": 3.1}, {"branch": 3, "at": "q = (0, 1/9, 0)", "equivalent_wavevectors": 2, "frequency_cm-1": 45, "speed_km_per_s": 6.6, "lifetime_ps": 48, "percent_of_heat": 2.4}, {"branch": 2, "at": "q = (0, 0, 1/9)", "equivalent_wavevectors": 2, "frequency_cm-1": 28, "speed_km_per_s": 4.0, "lifetime_ps": 110, "percent_of_heat": 2.3}, {"branch": 1, "at": "q = (1/9, 1/9, 0)", "equivalent_wavevectors": 4, "frequency_cm-1": 31, "speed_km_per_s": 2.9, "lifetime_ps": 110, "percent_of_heat": 2.3}, {"branch": 3, "at": "q = (0, 1/9, 1/9)", "equivalent_wavevectors": 4, "frequency_cm-1": 64, "speed_km_per_s": 6.0, "lifetime_ps": 26, "percent_of_heat": 2.0}, {"branch": 1, "at": "q = (0, 0, 1/9)", "equivalent_wavevectors": 2, "frequency_cm-1": 25, "speed_km_per_s": 3.4, "lifetime_ps": 130, "percent_of_heat": 2.0}, {"branch": 2, "at": "q = (1/9, 0, 0)", "equivalent_wavevectors": 2, "frequency_cm-1": 30, "speed_km_per_s": 3.7, "lifetime_ps": 94, "percent_of_heat": 1.9}], "heat_capacity_weighted_anharmonic_linewidth_percent_of_frequency": 1.4, "cubic_forces_at_classical_thermal_displacements_percent_of_harmonic": 15, "four_phonon_percent_of_heat_carrying_phonons_scattering": 3, "tunnelling_percent_of_conductivity": 3}, "structure": {"cell": {"a": 4.642, "b": 5.591, "c": 5.062, "beta": 91.29}, "sites": [["Ta", "2e", 0, 0.1758, 0.25], ["V", "2f", 0.5, 0.6532, 0.25], ["O", "4g", 0.224, 0.1158, 0.5813], ["O", "4g", 0.2688, 0.3832, 0.091]], "relaxed_in": "r²SCAN+U (U = 1 eV on V)", "starting_structure": "a calculated one from the Alexandria database"}, "ground_state": {"method": "r²SCAN+U", "program": "dft", "energy_above_hull_meV_per_atom": 0, "magnetic_order": "antiferromagnetic"}, "notes_on_the_results": {"notes": ["The conductivity would be 3% higher without four-phonon scattering, and unchanged in the relaxation-time approximation.", "Our own correction for the longest sound waves, which phono3py's mesh samples poorly, gives 15% of the conductivity.", "The grains' walls are taken to scatter every phonon. The conductivity in grains includes 0.36 W/(m K) of tunnelling, which was calculated again with the walls' scattering added to the modes' widths. The values by axis within one grain include tunnelling.", "By the fitted force constants, the lowest optical mode at Γ is 118 cm⁻¹, moving the atoms mostly along a, with 92% of its kinetic energy on Ta; and the lowest mode of the waves that double the cell, at q = (0, 1/2, 0), is 72 cm⁻¹, moving the atoms mostly along a, with 80% of its kinetic energy on Ta and 12% on V. A mode can be low because its atoms are heavy, so these shares needn't show which atom is held most loosely.", "A separate calculation of its harmonic spectrum, by frozen waves, found no imaginary mode at its own wavevectors."]}, "run_times": {"this_property": ["Drawing of randomly displaced supercells: 3 s on 4 vCPUs (Intel Xeon).", "r²SCAN+U single point, 62 runs (spin-polarised): from 66 s (72 atoms, 12 k-points) to 4.5 min (120 atoms, 12 k-points) on 16 vCPUs (AMD EPYC), summing to 2.2 h.", "PBEsol+U single point, 4 runs (24 atoms, spin-polarised): from 12 s (24 k-points, light settings) to 28 s (36 k-points) on 4 vCPUs (AMD EPYC), summing to 80 s.", "PBEsol+U single point (24 atoms, 150 k-points, spin-polarised): 20 s on 16 vCPUs (AMD EPYC).", "PBEsol+U search for the lowest filling of the orbitals, 2 runs (24 atoms, 12 k-points, spin-polarised, light settings): 10 to 83 s each on 4 vCPUs (AMD EPYC).", "PBEsol+U relaxation (24 atoms, 36 k-points, spin-polarised, 7 steps): 20 s on 16 vCPUs (AMD EPYC).", "PBEsol+U single point with band energies, 2 runs (24 atoms, 150 k-points, spin-polarised): 20 s (bands at 30 k-points) and 28 s (bands at 90 k-points) on 16 vCPUs (AMD EPYC).", "PBEsol+U DFPT permittivity and Born charges with their ground state (24 atoms, 75 k-points, 144-point k-mesh for the field's response in a reduced basis, spin-polarised): 3.6 min on 16 vCPUs (AMD EPYC).", "phono3py and FourPhonon, phonon Boltzmann transport with three-phonon scattering and randomly sampled four-phonon processes, after a fit of force constants to given forces (12 atoms, 729 three-phonon q-points): 7.8 min on 16 vCPUs (AMD EPYC).", "Together these used 39 vCPU-hours."]}}